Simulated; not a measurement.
{"formula": "Ca3InP3", "space_group": "Pnma", "property": "elastic stiffness", "method": {"name": "r²SCAN, from the stresses under strains of about 1% with the atoms relaxed, at 0 K", "program": "dft", "known_error": "In our tests of r²SCAN on semiconductors and insulators without moments, the bulk modulus was typically 6% from the measured one (167 crystals), and the shear modulus 4%, mostly too high (57)."}, "notes": ["The constants are the independent ones, in Voigt's notation, with x along a and y in the plane of a and b.", "The first three moduli are a polycrystal's, as Hill's means of Reuss's and Voigt's bounds, and they give the sound speeds and the Debye temperature. The hydrostatic bulk modulus is a single crystal's, in the limit of zero pressure. The minimum conductivity is Cahill's estimate of what vibrations alone would carry in the same solid fully disordered, at high temperature, and isn't the crystal's.", "An elastically stable crystal can still have unstable vibrations.", "The remaining notes are on the crystal's structure and ground state.", "The gap in r²SCAN is typically 20 to 30% too narrow, by our tests."], "values": {"bulk_modulus_GPa": 51.9, "shear_modulus_GPa": 33.2, "young_modulus_GPa": 82.1, "poisson_ratio": 0.24, "elastically_stable": true, "elastic_constants_GPa": {"C11": 82.6, "C12": 32.7, "C13": 31.0, "C22": 121, "C23": 34.7, "C33": 75.9, "C44": 39.5, "C55": 34.8, "C66": 34.4}, "density_g_per_cm3": 3.22, "hydrostatic_bulk_modulus_GPa": 50.9, "bulk_modulus_bounds_GPa": [50.9, 52.9], "shear_modulus_bounds_GPa": [32.6, 33.8], "universal_anisotropy_index": 0.23, "bulk_over_shear_modulus": 1.56, "young_moduli_along_x_y_z_GPa": [66.7, 100, 59.6], "linear_compressibilities_along_x_y_z_per_TPa": [7.44, 3.85, 8.38], "longitudinal_sound_speed_km_per_s": 5.46, "transverse_sound_speed_km_per_s": 3.21, "mean_sound_speed_km_per_s": 3.56, "debye_temperature_K": 366, "minimum_lattice_thermal_conductivity_W_per_m_K": 0.79}, "measured": ["Measured: density 3.25 g/cm³ (orthorhombic, X-ray density)."], "structure": {"cell": {"a": 12.064, "b": 4.145, "c": 13.512}, "sites": [["Ca", "4c", 0.0665, 0.25, 0.1016], ["Ca", "4c", 0.2698, 0.25, 0.2896], ["Ca", "4c", 0.3471, 0.25, 0.0053], ["In", "4c", 0.0508, 0.25, 0.7], ["P", "4c", 0.0511, 0.25, 0.367], ["P", "4c", 0.1028, 0.25, 0.8865], ["P", "4c", 0.2526, 0.25, 0.6287]], "relaxed_in": "r²SCAN", "starting_structure": "a calculated one from the Materials Project"}, "ground_state": {"method": "r²SCAN", "program": "dft", "energy_above_hull_meV_per_atom": 0, "magnetic_order": "none"}, "run_times": {"this_property": ["r²SCAN relaxation in a fixed cell for the elastic constants, 5 runs (28 atoms, 32 k-points): from 51 s (4 steps) to 2.8 min (5 steps) on 4 vCPUs, summing to 9.1 min.", "r²SCAN relaxation in a fixed cell for the elastic constants, 2 runs (28 atoms, 32 k-points): 4 s (4 steps) and 5 s (5 steps) on one H100 GPU.", "Together these used 37 vCPU-minutes and 9 s of an H100."]}}